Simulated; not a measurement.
{"formula": "AuCr4Se8", "space_group": "F-43m", "property": "Mössbauer parameters", "of": {"nucleus": "197Au"}, "method": {"name": "r²SCAN", "program": "dft", "known_error": "In our tests on ten salts, and no alloy, its splittings missed the measured ones by 0.4 mm/s on average, and by as much where they were small."}, "notes": ["The parameters are for atoms at rest. They are calculated with harder PAW data than usual. Velocities are for the γ ray of 77.3 keV.", "The hyperfine field rests on the calculated magnetic order, leaves out its orbital and dipolar parts, which can be as large, and isn't given as a value. It has hardly been tested at this nucleus, and may be several times off.", "The values leave out spin–orbit coupling.", "The remaining notes are on the crystal's structure and ground state.", "Without a U, r²SCAN can turn an insulating sulfide or selenide with moments into a metal, as r²SCAN did GaV₄S₈ in our tests, though most such metals had no gap in HSE06 either.", "r²SCAN can give a metal moments that are too large, or that the real one lacks, and can choose the wrong order."], "values": {"sites": {"Au": {"isomer_shift_mm_per_s": null, "quadrupole_splitting_mm_per_s": 0, "contact_hyperfine_field_T": null}}}, "structure": {"cell": {"a": 10.429}, "sites": [["Au", "4a", 0, 0, 0], ["Cr", "16e", 0.3817, 0.3817, 0.3817], ["Se", "16e", 0.1383, 0.1383, 0.1383], ["Se", "16e", 0.6198, 0.6198, 0.6198]], "relaxed_in": "r²SCAN", "starting_structure": "a guess, made by putting other elements into a known structure and scaling its cell"}, "ground_state": {"method": "r²SCAN", "program": "dft", "energy_above_hull_meV_per_atom": 46, "magnetic_order": "ferromagnetic"}, "notes_on_the_results": {"notes": ["At Au the isomer shift comes out as +0.28 mm/s.", "At Au the calculation gives a contact hyperfine field of +76.8 T, counted as positive along the crystal's net spin moment.", "By Löwdin's projections, Au's d orbitals hold 9.60 electrons. These counts move charge from anions to cations, so they compare only between sites with like neighbours, and to about 0.03 electron.", "The isomer shift is against a source in Pt, from the density at the nucleus by a straight line that is fitted to the measured shifts of 12 sites. It misses those by nearly a fifth of their range, so the shift isn't given as a value."]}, "run_times": {"this_property": ["r²SCAN single point with electric field gradients (13 atoms, 9×9×9 k-mesh, spin-polarised, 800 eV cutoff): 66 s on 16 vCPUs (AMD EPYC).", "r²SCAN single point with electric field gradients (13 atoms, 7×7×7 k-mesh, spin-polarised, 800 eV cutoff): 5.5 min on 4 vCPUs (Intel Xeon).", "r²SCAN single point (13 atoms, 7×7×7 k-mesh, spin-polarised): 2.9 min on 4 vCPUs (Intel Xeon).", "Together these used 51 vCPU-minutes."]}}